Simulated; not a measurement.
{"formula": "YIr3Si2", "space_group": "P6/mmm", "property": "optical response and colour of a metal", "method": {"name": "r²SCAN", "program": "dft", "known_error": "In our tests on 21 metals, its reflectance near 633 nm missed the measured one by 4 percentage points in the median, but by 19 to 28 in copper, TiN and AuAl₂, and in an earlier test by 38 in VN."}, "notes": ["The spectrum is that of independent particles, without local fields or spin–orbit coupling. The free electrons' damping isn't calculated, but taken as 0.1 eV. The transitions between bands are smeared by 0.1 eV, and their lifetimes, which would smooth peaks and dips, are left out.", "A reflectance is a flat surface's at normal incidence, and the colour is that of its mirror reflection in daylight. They and ε are means over polarisations. The film is free-standing and has that mean ε, and the sunlight is AM1.5G. The sphere is far smaller than the wavelength, and a value for a range is a mean over photon energy.", "The lowest plasmon is taken as the first energy at which ε₁ rises through zero with an ε₂ under 2, or under 5 if that zero is sharp. The strongest peak of energy loss can lie far higher. Over 8 eV ε₁ often grazes zero, so the plasmon can be many eV wide, and another zero could have counted. Its energy hasn't been tested against measurement."], "caution": "The crystal's structure or ground state is in some doubt; see the notes after the results.", "values": {"unscreened_plasma_energy_of_free_electrons_eV": 5.53, "least_unscreened_plasma_energy_over_polarisations_eV": 3.44, "polarisation_of_plasmon_and_onset": "along c", "lowest_plasmon_eV": 19.29, "interband_onset_eV": null, "reflectance_percent": {"450 nm": 55, "550 nm": 63, "633 nm": 63, "650 nm": 62}, "permittivity_at_633_nm": {"ε1": 6.1, "ε2": 14}, "interband_ε2": {"0.5 eV": 58, "0.75 eV": 20, "1 eV": 15, "1.25 eV": 11, "1.5 eV": 9.8, "2 eV": 15, "3 eV": 7.4, "5 eV": 7.3}, "colour_CIELAB": {"L*": 83, "a*": -1, "b*": 7, "C*": 7}, "sunlight_absorbed_by_an_opaque_piece_percent": 40, "daylight_through_a_10_nm_film_percent": 24, "width_of_hyperbolic_range_eV": 0.05, "absorption_of_a_small_sphere_in_water_um2_per_um3": {"400 to 700 nm": 20, "700 to 1350 nm": 3.5}, "mean_interband_ε2_from_800_to_2500_nm": 18}, "structure": {"cell": {"a": 5.52, "c": 3.664}, "sites": [["Y", "1a", 0, 0, 0], ["Ir", "3g", 0.5, 0, 0.5], ["Si", "2c", "1/3", "2/3", 0]], "relaxed_in": "r²SCAN", "starting_structure": "a calculated one from the Alexandria database"}, "ground_state": {"method": "r²SCAN", "program": "dft", "energy_above_hull_meV_per_atom": 68, "magnetic_order": "none"}, "notes_on_the_results": {"notes": ["The free electrons' plasma energy is 5.53 eV (3.4 across c and 8.3 along c). The plasmon is given for light polarised along c, where the crystal conducts best. That polarisation's ε₁ first rises through zero at 3.10 eV, but with an ε₂ of 5.9 that is too damped to count as a plasmon. The lowest zero that is sharp, or has little loss, is the plasmon at 19.29 eV.", "Up to 8 eV, the mean ε₂ of the transitions between bands has a local peak of 20 at 2.4 eV. For light polarised along c, the ε₂ of the transitions between bands is already over 1 at 0.3 eV, the lowest energy that is looked at, so no onset is given. A clear window, in which it stays under 1 just above the plasmon, is looked for only where the plasmon lies under 5 eV.", "At 633 nm, by axis, ε is 18 + 19i across c and −17 + 3.1i along c. Depending on the polarisation, it reflects 49% across c and 92% along c, a contrast of 44 points by the unrounded values.", "Between 0.5 and 5 eV, a small sphere of it in water absorbs with its most prominent peak at 2.95 eV, where its cross-section for each volume is 39 μm² per μm³ and ε is −1.3 + 5.5i for the polarisation that absorbs most. By 5 eV that cross-section has risen further, to 47. The sphere's plasmon needs ε₁ near −3.5 and a small ε₂.", "From 1.59 eV to 1.64 eV the crystal is hyperbolic: ε₁ is negative for one polarisation and positive for another, and in both larger in size than ε₂. The loss matters least at 1.60 eV, where ε is 14 + 14i across c and −32 + 4.5i along c. Its lower end is set by the positive ε₁, and just beyond it ε is 14 + 14i across c. Its upper end is set by the positive ε₁, and just beyond it ε is 15 + 15i across c.", "The remaining notes are on the crystal's structure and ground state.", "Another structure of this formula, one built by analogy with a form of CeIr₃Si₂, in space group Imma, lies 37 meV per atom below the crystal."]}, "run_times": {"this_property": ["r²SCAN single point with independent-particle optics (6 atoms, 768 k-points, 87 bands, k·p interpolation between the k-points): 63 s on 4 vCPUs (Intel Xeon)."]}}